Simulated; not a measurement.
{"formula": "Sc2TiNi3", "space_group": "Immm", "property": "Bader charges", "method": {"name": "r²SCAN, with Bader's analysis of the density", "program": "our DFT code", "known_error": "In our tests on over 100 crystals, our DFT code's and VASP's mean charges of an element differed by 0.01 e in the median, and by about 0.3 e at most, in perchlorates, where our DFT code's match a calculation with all the electrons."}, "notes": ["Sites are numbered by element in the order of the structure's list, and are given only where an element's atoms differ by 0.05 e or more.", "A Bader charge is not an oxidation state: in a salt it's usually smaller, and in an alloy it also counts how the atoms share the space.", "Our own script averages the atoms' charges, and gives any maximum of the density on a bond between two like atoms of a non-metal or metalloid to those atoms.", "Electrons between the atoms, as in an electride, count as an atom's unless the density has a maximum there."], "caution": "The crystal's structure or ground state is in some doubt; see the notes after the results.", "structure": {"cell": {"a": 3.17, "b": 4.109, "c": 14.016}, "sites": [["Sc", "4i", 0, 0, 0.3277], ["Ti", "2b", 0, 0.5, 0.5], ["Ni", "2d", 0.5, 0, 0.5], ["Ni", "4i", 0, 0, 0.1302]], "relaxed_in": "r²SCAN", "starting_structure": "a calculated one from the Alexandria database"}, "values": {"mean_charges_e": {"Sc": 1.49, "Ti": 1.3, "Ni": -1.43}, "charges_of_unlike_sites_e": {"Ni1": -1.1, "Ni2": -1.6}, "mean_basin_volumes_Å3": {"Sc": 11.4, "Ti": 10.0, "Ni": 19.5}}, "ground_state": {"method": "r²SCAN", "program": "our DFT code", "energy_above_hull_meV_per_atom": 0, "magnetic_order": "none"}, "notes_on_the_results": {"notes": ["The remaining notes are on the crystal's structure and ground state.", "The crystal's relaxation moved far from the starting structure.", "The crystal's relaxation began in space group Pmmn with 12 atoms in the primitive cell, and ended within 0.03 Å of the higher symmetry of space group Immm.", "Learned potentials relaxed some other structures of this formula and put them higher, and DFT didn't calculate them, so one may still be lower."]}, "run_times": {"this_property": ["Our DFT code, r²SCAN single point with Bader charges (6 atoms, 960 k-points): 71 s on 4 vCPUs (Intel Xeon)."]}}